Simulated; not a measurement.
{"formula": "PtTe", "space_group": "R-3m", "property": "phonon spectrum", "method": {"name": "harmonic phonons by finite displacements in r²SCAN+rVV10", "program": "The DFT code for the forces and phonopy 4.13 for the interpolation, with our own scripts for the force constants and sums", "known_error": "In our tests on crystals that r²SCAN makes metals without moments, the entropy at 298 K was typically 2% from the measured one and at worst 13% too low (13 crystals), the highest optical frequency at Γ, without any longitudinal shift, typically 4% and at worst 14% (14), and the zone's boundary wasn't tested."}, "notes": ["The force constants are from frozen waves at 8 distinct wavevectors, on a superlattice that is at least 15 Å across.", "The electrons are smeared by 0.15 eV, which weakens any anomaly that comes from the Fermi surface.", "The sums over the modes are given whether or not the crystal survives to each temperature, and leave out anharmonicity, thermal expansion and the electrons' part.", "The k-points can move a metal's low modes far: in our tests a denser mesh raised one by half in one metal, and made a large imaginary one real in another.", "An instability that the Fermi surface causes between the calculated wavevectors could be missed, as could a weak one to a uniform strain.", "The Debye temperature is that of a Debye spectrum with the same mean frequency, and can lie far from the usual one, which rests on the sound waves.", "The dispersion's lines are in the reciprocal axes of the conventional cell, and run from Γ up to the wave that doubles the primitive cell. A point with * is interpolated, which is least sure for the lowest branches, and can make a real mode imaginary.", "Wavevectors q are in the reciprocal axes of the conventional cell.", "The values leave out spin–orbit coupling."], "caution": "The crystal's structure or ground state is in some doubt; see the notes after the results.", "structure": {"cell": {"a": 3.964, "c": 20.212}, "sites": [["Pt", "6c", 0, 0, 0.1301], ["Te", "6c", 0, 0, 0.4024]], "relaxed_in": "r²SCAN+rVV10", "starting_structure": "a measured one from the Crystallography Open Database"}, "values": {"has_imaginary_modes": false, "highest_frequency_cm-1": 183, "optical_frequencies_at_gamma_cm-1": [89, 89, 117, 151, 159, 159, 172, 178, 178], "frequencies_at_zone_boundary_cm-1": {"q = (0, 0, 3/2)": [26, 26, 39, 89, 89, 109, 147, 155, 155, 169, 178, 178], "q = (0, 1/2, 1)": [57, 62, 83, 98, 101, 110, 158, 161, 162, 171, 180, 181], "q = (1/2, 0, 1/2)": [60, 72, 83, 97, 101, 105, 150, 159, 162, 174, 180, 180]}, "dispersion_cm-1": {"(ζ, 0, 0)": {"ζ = 0": [0, 0, 0, 89, 89, 117, 151, 159, 159, 172, 178, 178], "ζ = 3/8*": [56, 63, 74, 95, 96, 116, 153, 154, 165, 175, 179, 180], "ζ = 3/4": [36, 39, 56, 94, 101, 114, 152, 158, 161, 173, 180, 181], "ζ = 9/8*": [26, 32, 42, 91, 92, 111, 148, 154, 160, 169, 179, 180], "ζ = 3/2": [57, 62, 83, 98, 101, 110, 158, 161, 162, 171, 180, 181]}, "(ζ, ζ, 0)": {"ζ = 0": [0, 0, 0, 89, 89, 117, 151, 159, 159, 172, 178, 178], "ζ = 1/6*": [30, 55, 68, 91, 102, 115, 152, 158, 163, 171, 178, 182], "ζ = 1/4": [49, 67, 74, 100, 106, 112, 153, 161, 170, 174, 178, 179], "ζ = 1/3*": [61, 71, 74, 102, 107, 108, 150, 165, 169, 170, 179, 179], "ζ = 1/2": [57, 62, 83, 98, 101, 110, 158, 161, 162, 171, 180, 181]}, "(0, 0, ζ)": {"ζ = 0": [0, 0, 0, 89, 89, 117, 151, 159, 159, 172, 178, 178], "ζ = 3/8*": [10, 10, 14, 89, 89, 116, 151, 159, 159, 171, 178, 178], "ζ = 3/4*": [18, 18, 26, 89, 89, 114, 149, 157, 157, 170, 178, 178], "ζ = 9/8*": [24, 24, 35, 89, 89, 111, 147, 156, 156, 169, 178, 178], "ζ = 3/2": [26, 26, 39, 89, 89, 109, 147, 155, 155, 169, 178, 178]}}, "density_of_states": {"bin_width_cm-1": 10, "percent_of_modes": [0, 1, 1, 2, 3, 6, 6, 4, 2, 11, 7, 6, 0, 0, 3, 14, 9, 18, 7]}, "mean_frequency_cm-1": 123, "mean_frequency_by_element_cm-1": {"Pt": 118, "Te": 129}, "debye_temperature_of_the_mean_frequency_K": 237, "widest_gap_cm-1": 30, "branch_groups": [{"branches": 6, "range_cm-1": [0, 117], "kinetic_energy_percent": {"Pt": 54, "Te": 46}}, {"branches": 6, "range_cm-1": [147, 183], "kinetic_energy_percent": {"Te": 54, "Pt": 46}}], "zero_point_energy_meV_per_atom": 23.0, "vibrational_free_energy_meV_per_atom": {"50 K": 22, "100 K": 16, "200 K": -10, "298 K": -47, "600 K": -205, "1000 K": -474}, "vibrational_entropy_J_per_K_mol_atoms": {"50 K": 6.2, "100 K": 16.6, "200 K": 31.5, "298 K": 40.9, "600 K": 58.1, "1000 K": 70.7}, "isochoric_heat_capacity_J_per_K_mol_atoms": {"50 K": 10.6, "100 K": 19.0, "200 K": 23.2, "298 K": 24.1, "600 K": 24.7, "1000 K": 24.9}, "isochoric_specific_heat_at_298_K_J_per_g_K": 0.149, "mean_on_site_force_constant_N_per_m": {"Pt": 190, "Te": 140}, "rms_displacement_along_one_axis_at_298_K_Å": {"Pt": 0.096, "Te": 0.1}, "rms_displacement_along_one_axis_at_0_K_Å": {"Pt": 0.031, "Te": 0.036}, "rms_displacement_by_axis_at_298_K_Å": {"Pt": {"c": 0.097, "perpendicular to c": 0.095}, "Te": {"c": 0.101, "perpendicular to c": 0.099}}}, "measured": ["The measured standard entropy is 40.61 J/(K·mol of atoms), at 298.15 K, from low-temperature heat capacities (Grønvold et al., Journal of Chemical Physics, 1961).", "A measured entropy includes any share of the spins and of the conduction electrons, and what expansion adds, which a value at a fixed volume leaves out.", "Measured on PtTe (C2/m): heat capacity 11.93 cal/(mol K) (298 K).", "Measured on PtTe (C2/m): heat capacity 49.9 J/(mol K) (296.08 K).", "Measured on PtTe (R-3m): highest zone-centre phonon 185.1 cm⁻¹ (film, Raman).", "Measured: standard entropy 81.22 J/(mol K) (298.15 K, third-law entropy from heat capacity).", "Measured: standard entropy 81.22 J/(mol K), or 40.61 J/(K·mol of atoms) (298.15 K, third-law entropy from heat capacity)."], "ground_state": {"method": "r²SCAN+rVV10", "program": "dft", "energy_above_hull_meV_per_atom": 0, "magnetic_order": "none"}, "notes_on_the_results": {"notes": ["The zone's boundary is listed only where a wave doubles the cell. The softest mode there has 62% of its kinetic energy on Pt and 38% on Te, and moves the atoms mostly perpendicular to c.", "The remaining notes are on the crystal's structure and ground state.", "Learned potentials relaxed some other structures of this formula and put them higher, and DFT didn't calculate them, so one may still be lower."]}, "run_times": {"this_property": ["r²SCAN+rVV10 single point (4 atoms, 2,048 k-points): 18 s on 4 vCPUs (AMD EPYC).", "r²SCAN+rVV10 single point, 29 runs: from 22 s (4 atoms, 2,048 k-points) to 95 s (16 atoms, 512 k-points) on 16 vCPUs (AMD EPYC), summing to 32 min.", "phonopy, phonon spectrum and thermal properties from given force constants (4 atoms): 1 s on 4 vCPUs (AMD EPYC).", "phonopy, phonon density of states from given force constants (4 atoms): 2 s on 4 vCPUs (AMD EPYC).", "phonopy, phonon dispersion from given force constants (4 atoms): 2 s on 4 vCPUs (AMD EPYC).", "Together these used 8.4 vCPU-hours."]}}